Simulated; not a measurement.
{"molecule": "B(OEt)2", "what": "The cross section and rate for the ionisation of diethoxoboron by electrons, with its polarisability, in the gas", "formula": "C4H10BO2", "ligands": {"OEt": "ethoxo"}, "about": "Each species is calculated as one molecule in vacuum, in its lowest form found. Molecules are chosen to fill series, and some have never been made.", "series": ["The ions of M(OEt)2, in the gas", "The ions of B(OEt)X, in the gas", "The ions of BX2, in the gas", "The ions of BH₂₋ₙ(OEt)ₙ, in the gas", "The ions of BMe₂₋ₙ(OEt)ₙ, in the gas", "The ions of BCl₂₋ₙ(OEt)ₙ, in the gas", "The ions of B(OEt)ₙ, in the gas"], "method": {"structure": "The lowest form found of the neutral, a doublet, from starts that the learned potential OrbMol-v2 proposed. It was relaxed in ωB97X-D3(BJ), in PySCF.", "cross_section": "The binary-encounter-Bethe (BEB) model of Kim and Rudd (Phys. Rev. A 50, 3954), a formula with no fitted constant, on the binding and kinetic energies of Hartree–Fock orbitals from PySCF 2.15.1. Those are in def2-TZVP. The level with the largest share (100%) of the orbital that ωB97X-D3(BJ)'s ion lacks is moved to ωB97M-V's vertical ionisation energy, as is any that lies above that, and the others keep Hartree–Fock's energies, which are often too deep. The rates depend strongly on those levels, so they're rougher than the peak. It's the total over all the ions that a collision gives, but leaves out excitation followed by autoionisation. Orbitals of like energies are listed together.", "on_G₀W₀'s_levels": "The same sum, on ωB97X-D3(BJ)'s orbitals in that basis, with their binding energies from PySCF's G₀W₀ (density-fitted, by analytic continuation), and with no level moved. Each estimates a band of the photoelectron spectrum, without spin–orbit coupling, though beyond about 20 eV a real band often breaks up into satellites. Levels that DFT puts deeper than 40 eV only keep DFT's energies, and are marked so. A level's make-up is Löwdin's, in the free atoms' orbitals. Each spin has levels of its own, which only roughly stand for the ion's multiplets.", "dipole_and_polarisability": "ωB97M-V without its VV10 term, in PySCF, with all electrons in x2c-TZVPPall and diffuse functions. The polarisability is the electronic part alone, from the dipole in small static fields."}, "checks_against_measurements": ["On 13 measured peak cross sections of main-group molecules (etchants, CO2 and halides of Si, Ga, Ge and Sn), BEB on Hartree–Fock's levels is off by a mean of 1.54 Å² (20.6%), and it misses the limits that were set beforehand (20% in values, 50% in their differences, and 85% of those with the right sign). Its mean signed error is -9.8%, and its largest is 3.71 Å². Its differences between related molecules are 38% off, and 10 of the 11 that are clearly not zero have the right sign. On those 13, BEB on G₀W₀'s levels is off by 22.7%, and misses the limits too. On 7 more (alcohols, oxides of nitrogen and C2H2), which are too few to judge, the two are off by 12.5% and 20.6%, or 16.1% and 19.5% with a rough value for SiMe4.", "The rates, and the cross sections away from the peak, aren't checked.", "On 240 measured photoelectron bands up to 20 eV, of 50 small closed-shell molecules with no metal (matched in order), G₀W₀ is off by a mean of 0.24 eV (1.6%) and at most 1.0 eV, which passes the limit of 3% that was set beforehand. On 58 measured first bands of closed shells, many with heavy atoms, G₀W₀ is off by a mean of 0.15 eV (1.3%) and at most 0.5 eV, which passes the limit of 3% that was set beforehand. Radicals' aren't checked.", "On 16 measured polarisabilities (of hydrides, halides, three metallocenes and OsO4), ωB97M-V is off by a mean of 0.31 Å³ (3.6%), which passes the limit of 6% that was set beforehand, as do its trends. It had no case like this one, so this counts as unchecked."], "vertical_ionisation_energy_eV": {"ωB97M-V": 7.65, "PBE0-D3(BJ)": 7.86, "r²SCAN-D4": 7.9, "B2GP-PLYP-D3(BJ)": 7.73, "CCSD(T)": 7.78}, "Hartree–Fock_orbitals_[binding_eV,kinetic_eV,electrons]": [[9.1, 35.0, 1, "moved to the ionisation energy"], [12.1, 55.3, 2], [12.9, 40.0, 2], [13.2, 41.2, 4], [14.4, 35.4, 3], [14.5, 30.7, 1], [15.1, 37.5, 3], [15.4, 37.7, 1], [16.0, 41.8, 2], [16.5, 39.3, 2], [17.4, 36.8, 3], [17.9, 38.5, 1], [18.7, 40.6, 2], [19.7, 44.7, 2], [23.2, 40.1, 4], [27.7, 39.5, 4], [36.8, 71.7, 2], [37.7, 69.2, 2], [207.9, 296.7, 2], [306.2, 436.0, 8], [559.5, 794.3, 4]], "BEB_cross_section_Å²": {"8 eV": 0.0407, "10 eV": 0.283, "12 eV": 0.501, "15 eV": 1.34, "20 eV": 4.17, "30 eV": 9.03, "50 eV": 13.5, "70 eV": 14.8, "100 eV": 14.7, "200 eV": 12.0, "500 eV": 7.23, "1000 eV": 4.42}, "its_peak": {"eV": 82, "Å²": 14.9}, "BEB_rate_coefficient_for_Maxwellian_electrons_m³_per_s": {"kT = 2 eV": {"value": 3.6e-16, "with_the_methods'_highest_and_lowest_ionisation_energies": [3.2e-16, 3.6e-16]}, "kT = 3 eV": {"value": 2.4e-15, "with_the_methods'_highest_and_lowest_ionisation_energies": [2.3e-15, 2.4e-15]}, "kT = 5 eV": {"value": 1.6e-14, "with_the_methods'_highest_and_lowest_ionisation_energies": [1.5e-14, 1.6e-14]}, "kT = 10 eV": {"value": 9e-14, "with_the_methods'_highest_and_lowest_ionisation_energies": [8.8e-14, 9e-14]}}, "on_G₀W₀'s_levels": {"G₀W₀_levels_[binding_eV,kinetic_eV,electrons,make-up]": [[8.0, 35.8, 1, "42% B 2p, 31% B 2s"], [10.9, 59.7, 2, "72% O 2p"], [12.1, 46.4, 3, "38% O 2p, 29% C 2p"], [12.2, 45.2, 1, "35% O 2p, 31% H 1s"], [12.3, 43.5, 2, "36% C 2p, 31% O 2p"], [13.5, 38.4, 2, "42% C 2p, 32% H 1s"], [13.8, 32.1, 2, "50% C 2p, 36% H 1s"], [14.2, 36.1, 4, "44% C 2p, 28% H 1s"], [14.8, 40.2, 2, "58% C 2p, 26% O 2p"], [15.2, 39.7, 2, "46% C 2p, 31% O 2p"], [16.1, 33.3, 2, "51% C 2p, 21% O 2p"], [16.5, 36.5, 2, "44% C 2p, 29% O 2p"], [17.2, 40.0, 2, "40% C 2p, 36% O 2p"], [18.0, 43.5, 2, "36% O 2p, 34% C 2p"], [21.0, 41.7, 4, "31% C 2s, 28% H 1s"], [24.5, 41.1, 4, "52% C 2s, 25% H 1s"], [31.3, 72.0, 2, "64% O 2s"], [32.1, 69.4, 2, "63% O 2s"], [187.4, 296.2, 2, "99% B 1s", "DFT's"], [280.3, 435.5, 8, "99% C 1s", "DFT's"], [523.3, 793.8, 4, "100% O 1s", "DFT's"]], "BEB_cross_section_Å²": {"10 eV": 0.207, "12 eV": 0.483, "15 eV": 1.78, "20 eV": 5.22, "30 eV": 10.6, "50 eV": 15.4, "70 eV": 16.6, "100 eV": 16.4, "200 eV": 13.3, "500 eV": 7.94, "1000 eV": 4.84}, "its_peak": {"eV": 79, "Å²": 16.7}, "BEB_rate_coefficient_for_Maxwellian_electrons_m³_per_s": {"kT = 2 eV": 3.6e-16, "kT = 3 eV": 2.8e-15, "kT = 5 eV": 1.9e-14, "kT = 10 eV": 1.1e-13}, "agreement": "Its first level, at 8.04 eV, is 5% above ωB97M-V's vertical ionisation energy. Its peak is 12% above that on Hartree–Fock's levels, and its rate at kT = 3 eV is 15% above theirs."}, "in_ωB97M-V": {"dipole_moment_D": 2.03, "mean_polarisability_Å³": 11.6}, "atoms_in_ωB97X-D3(BJ)_Å": "B 0.000 0.000 0.000; C 1.241 2.764 -1.399; C 1.370 1.262 -1.575; O 0.153 0.607 -1.201; H 1.075 3.018 -0.341; H 0.393 3.151 -1.986; H 2.159 3.269 -1.738; H 2.203 0.865 -0.972; H 1.557 1.004 -2.629; C -3.108 0.688 -0.258; C -2.307 -0.588 -0.446; O -1.139 -0.593 0.396; H -3.396 0.813 0.797; H -2.518 1.565 -0.566; H -4.025 0.657 -0.868; H -2.897 -1.470 -0.153; H -2.001 -0.708 -1.497", "run_times": ["ωB97X-D3(BJ) relaxations of a neutral species, with its vibrations, and its single points in four functionals and with spin–orbit coupling, and its ions at that structure, its Hartree–Fock orbitals and its dipole in small fields, in PySCF (17 atoms): 686 s on 8 vCPUs (AMD EPYC).", "ωB97X-D3(BJ) single points of a neutral and its cation, with the neutral's Hartree–Fock orbitals and G0W0 levels, in PySCF (17 atoms): 130 s on 4 vCPUs (AMD EPYC)."]}